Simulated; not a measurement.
{"formula": "Hf6NiSb2", "space_group": "P-62m", "property": "phonon-limited electrical resistivity", "method": {"name": "Harmonic phonons and their coupling to the electrons by linear response in PBEsol, with spin–orbit coupling, and then the Boltzmann equation, whose result our own script scales to the converged plasma energy", "program": "dft", "known_error": "In our tests on 16 heavy metals it gave 0.6 to 1.3 times the measured resistivities, and typically 0.85 times."}, "notes": ["The mesh of phonons stands for a supercell 14 Å wide. The electrons' smearing of 0.4 eV, with which the phonons were calculated, can hide a weak charge-density wave. For the sums over the Fermi surface, the phonons and their coupling were interpolated onto a much denser mesh.", "The resistivity that is given without an axis is the inverse of the conductivity's mean over directions, the mean free path is a mean too, and the plasma energy a root mean square.", "The mean free path isn't scaled to the converged plasma energy, and its convergence with the mesh for the Fermi surface wasn't checked. With an eighth of the points on the mesh for the Fermi surface, the resistivity comes out within 1%, and the wire's differs by under 1%. The full mesh's density of states is within 3% of the converged one. The phonons' own mesh wasn't refined.", "In our tests on 19 superconductors, which were without spin–orbit coupling, λ in PBEsol missed the value inferred from experiment by a factor of 1.4 on average.", "It's in PBEsol since we don't run r²SCAN's linear response with spin–orbit coupling."], "caution": "Some of these results are doubtful; see the notes after them.", "structure": {"cell": {"a": 7.676, "c": 3.614}, "sites": [["Hf", "3f", 0.3988, 0, 0], ["Hf", "3g", 0.7604, 0, 0.5], ["Ni", "1a", 0, 0, 0], ["Sb", "2d", "1/3", "2/3", 0.5]], "relaxed_in": "r²SCAN", "starting_structure": "a calculated one from the Materials Project"}, "values": {"resistivity_300K_microohm_cm": 46, "resistivity_by_axis_300K_microohm_cm": {"a": 200, "c": 18}, "resistivity_rise_300K_percent_per_K": 0.35, "resistivity_77K_microohm_cm": 8.5, "resistivity_of_8nm_wire_along_best_of_three_axes_300K_microohm_cm": 21, "current_weighted_mean_free_path_300K_nm": 4.2, "drude_lifetime_300K_fs": 10, "electronic_thermal_conductivity_by_wiedemann_franz_300K_W_per_m_K": 16, "plasma_energy_eV": 3.2, "plasma_energy_by_axis_eV": {"a": 1.3, "c": 5.2}, "root_mean_square_fermi_speed_1e6_m_per_s": 0.36, "states_of_both_spins_at_fermi_level_per_eV_per_atom": 0.6, "electron_phonon_coupling_lambda": 0.33, "transport_electron_phonon_coupling": 0.41, "phonon_energy_below_which_half_of_the_transport_coupling_lies_meV": 12, "phonon_energy_below_which_half_of_the_resistivity_at_77K_lies_meV": 11}, "ground_state": {"method": "r²SCAN", "program": "dft", "energy_above_hull_meV_per_atom": 0, "magnetic_order": "none"}, "notes_on_the_results": {"notes": ["The values aren't for the structure given, but for the one to which it relaxes again in PBEsol without spin–orbit coupling, where its volume is 2.3% smaller.", "In μΩ cm, the resistivity is 1207 times the transport coupling, λ_tr, over the square of the plasma energy in eV, times 0.97 for how fully 300 K excites the phonons, and times 0.97 for the rest: the current favours the states that scatter least, and the bands change within kT of the Fermi level. The rise with temperature and the value at 77 K are by Ziman's formula, which at 77 K lay 10 to 80% above the full Boltzmann equation in our tests.", "The wire is a square one along c, the best of three directions at right angles, whose walls scatter every electron diffusely. Wires in other directions may differ: in our two tests on cubic metals, they gave up to 7% more in NiAl, and about twice as much in ReO₃."]}, "run_times": {"this_property": ["PBEsol single point, 2 runs (9 atoms): 5 s (63 k-points) and 20 s (686 k-points) on 4 vCPUs (AMD EPYC 9R45).", "PBEsol relaxation (9 atoms, 250 k-points, 6 steps): 31 s on 4 vCPUs (Intel Xeon 6975P-C).", "PBEsol+SOC DFPT electron–phonon coupling with its ground state, Boltzmann resistivity and Eliashberg equations (9 atoms, 128 k-points, 16-point q-mesh, 3,456-point fine k- and q-mesh): 52 min on 60 vCPUs (Intel Xeon).", "Together these used 52 vCPU-hours."]}}